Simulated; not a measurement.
{"formula": "USb2", "space_group": "P4/nmm", "property": "Mössbauer parameters", "of": {"nucleus": "121Sb"}, "method": {"name": "r²SCAN+rVV10", "program": "dft", "known_error": "In our tests its isomer shifts missed 16 measured ones by 0.5 mm/s on average, and its quadrupole couplings missed 83 measured ones of various elements, three of them Sb's, by 10% in the median."}, "notes": ["The parameters are for atoms at rest. Velocities are for the γ ray of 37.13 keV. The coupling is eQVzz, for the ground level's tabulated quadrupole moment Q of −543 mb (Stone, IAEA, INDC(NDS)-0833, 2021). A site's number counts its element's sites in the structure's order.", "The hyperfine field rests on the calculated magnetic order, leaves out its orbital and dipolar parts, and isn't given as a value. At Sb in Pd₂MnSb it was 15% too large (Phys. Rev. C 13, OSTI 7362589).", "The isomer shift is against InSb, from the density at the nucleus by a straight line that is fitted to the measured shifts of 16 sites. In our tests that line put InSb itself at +0.47 mm/s, and not at zero. How well it ranks similar crystals hasn't been tested.", "Spin–orbit coupling is left out, which can move the gradients at and beside U and Sb. In our tests it moved some heavy elements' by next to nothing, and Bi's in Bi₂Se₃ by over half.", "The gradients are those of the magnetic state, whose order, uneven filling of the orbitals or slight distortion can give a site a gradient or an asymmetry that the structure's symmetry forbids.", "The remaining notes are on the crystal's structure and ground state.", "A partly filled 5f shell has several states in r²SCAN, and a calculation can end in one that is up to 0.1 eV per atom above the lowest, with another gap and another ranking of the magnetic orders. In our tests, r²SCAN's volumes for metals with moments on uranium ran from 4% too small to 7% too large.", "DFT can miss strong correlation in the 5f bands of uranium, so the real states at the Fermi level may be quite different.", "r²SCAN+rVV10 can give a metal moments that are too large, or that the real one lacks, and can choose the wrong order."], "caution": "The crystal's structure or ground state is in some doubt; see the notes after the results.", "structure": {"origin_choice": 2, "cell": {"a": 4.316, "c": 8.841}, "sites": [["U", "2c", 0.25, 0.25, 0.2799], ["Sb", "2a", 0.75, 0.25, 0], ["Sb", "2c", 0.25, 0.25, 0.6392]], "relaxed_in": "r²SCAN+rVV10", "starting_structure": "a measured one from the Crystallography Open Database"}, "values": {"sites": {"Sb1": {"isomer_shift_mm_per_s": -0.79, "quadrupole_coupling_mm_per_s": 13.64, "Vzz_1e21_V_per_m2": -31.1, "asymmetry": 0.02, "Vzz_axis": "along c", "contact_hyperfine_field_T": null}, "Sb2": {"isomer_shift_mm_per_s": 0.49, "quadrupole_coupling_mm_per_s": -5.23, "Vzz_1e21_V_per_m2": 11.9, "asymmetry": 0.78, "Vzz_axis": "along c (towards a neighbouring U)", "contact_hyperfine_field_T": null}}, "mean_isomer_shift_mm_per_s": -0.15}, "ground_state": {"method": "r²SCAN+rVV10", "program": "dft", "energy_above_hull_meV_per_atom": 0, "magnetic_order": "antiferromagnetic"}, "notes_on_the_results": {"notes": ["At Sb1 the calculation gives a contact hyperfine field of size 11.7 T.", "At Sb2 the calculation gives a contact hyperfine field of size 2.7 T.", "By Löwdin's projections, Sb1's valence shell holds 1.58 s and 3.24 p electrons, of which the p orbital along the axis of Vzz holds 1.25 electrons, and the two across it 0.99 each on average; Sb2's valence shell holds 1.49 s and 3.46 p electrons, of which the p orbital along the axis of Vzz holds 1.10 electrons, and the two across it 1.18 each on average. These counts move charge from anions to cations, so they compare only between sites with like neighbours, and to about 0.03 electron. In our tests such counts followed large changes of a gradient, but not always those of about 10%. In a few test crystals an s electron was worth about −19 mm/s of shift, and a p electron +1.", "The remaining notes are on the crystal's structure and ground state.", "The ground state's moments on uranium are the spins alone, without the orbital moments that spin–orbit coupling brings. The real moments on uranium, and their order, may be quite different, and in many such metals they vanish.", "In its magnetic order, a distortion strains the crystal by up to 1.5% and shifts atoms by up to 0.02 Å, which is averaged out in the structure that is given."]}, "run_times": {"this_property": ["r²SCAN+rVV10 single point with electric field gradients, 2 runs (12 atoms, spin-polarised): 2.5 min (256 k-points) and 4.2 min (550 k-points) on 16 vCPUs.", "r²SCAN+rVV10 single point (12 atoms, 256 k-points, spin-polarised): 71 s on 16 vCPUs (AMD EPYC).", "Together these used 2.1 vCPU-hours."]}}